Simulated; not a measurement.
{"formula": "AgGeF5", "space_group": "C2/c", "property": "band gap", "method": {"name": "HSE06, without phonons or spin–orbit coupling, but for the values that name the coupling", "program": "dft", "known_error": "In our tests on ten ionic halides to which it gave 4 to 6 eV, HSE06 was 1.1 to 2.6 eV narrower than the measured band gap."}, "notes": ["HSE06's band edges were sought on its k-mesh, at points where the ground state's bands lie at or near their edges, and where its own levels pointed to a narrower gap. So a place that symmetry doesn't fix is usually taken from those bands, and is only rough.", "The change that spin–orbit coupling makes to the gap is from HSE06 made self-consistent with it.", "Coordinates of k are in the reciprocal axes of the conventional cell."], "structure": {"cell": {"a": 8.559, "b": 9.719, "c": 6.117, "beta": 125.13}, "sites": [["Ag", "4e", 0, 0.1296, 0.25], ["Ge", "4c", 0.25, 0.25, 0], ["F", "4e", 0, 0.6821, 0.25], ["F", "8f", 0.1588, 0.0887, 0.0122], ["F", "8f", 0.2378, 0.3068, 0.2651]], "relaxed_in": "r²SCAN", "starting_structure": "a calculated one from the Alexandria database"}, "values": {"band_gap_eV": 4.37, "gap_type": "indirect", "valence_top_at": "near k = (0.13, 0, 0.38)", "conduction_bottom_at": "Γ", "least_direct_gap_eV": 4.41, "least_direct_gap_at": "Γ", "band_gap_with_spin_orbit_eV": 4.25, "gap_type_with_spin_orbit": "indirect, but nearly direct", "valence_top_with_spin_orbit_at": "near k = (0.42, 0, 0.08)", "least_direct_gap_with_spin_orbit_eV": 4.27}, "ground_state": {"method": "r²SCAN", "program": "dft", "energy_above_hull_meV_per_atom": 0, "band_gap_eV": 2.82, "magnetic_order": "none"}, "run_times": {"this_property": ["HSE06 single point with band energies (14 atoms, 48 k-points, bands at 5 k-points): 27 s on 16 vCPUs (AMD EPYC).", "r²SCAN+SOC single point with band energies (14 atoms, 36 k-points, with a search for the band edges over many further k-points): 12 s on 16 vCPUs (AMD EPYC).", "HSE06+SOC single point with band energies (14 atoms, 48 k-points, bands at 2 k-points): 2.1 min on 32 vCPUs (AMD EPYC).", "Together these used 77 vCPU-minutes."]}}